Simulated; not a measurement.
{"formula": "La2Cu3InSn4", "space_group": "P-4m2", "property": "electric field gradients and quadrupole couplings", "method": {"name": "r²SCAN", "program": "dft", "known_error": "In our tests on 74 crystals, 83 quadrupole couplings of various elements lay typically 10% from the measured ones, and within 25% four times in five, though small ones can be far off."}, "notes": ["The gradients are for atoms at rest. Vzz is the tensor's principal value of largest size. A coupling is the size of eQVzz/h, for the isotope's tabulated quadrupole moment Q (Stone, IAEA, INDC(NDS)-0833, 2021). A site's number counts its element's sites in the structure's order.", "Spin–orbit coupling is left out, which can move the gradients at and beside In and Sn. In our tests it moved some heavy elements' by next to nothing, and Bi's in Bi₂Se₃ by over half."], "caution": "Some of these results are doubtful; see the notes after them.", "values": {"sites": {"La": {"Vzz_1e21_V_per_m2": 4.94, "asymmetry": 0.51, "isotope": "139La", "quadrupole_coupling_size_MHz": 24.6, "highest_NQR_line_MHz": 5.13}, "Cu1": {"Vzz_1e21_V_per_m2": -2.33, "asymmetry": 0.0, "Vzz_axis": "along c", "isotope": "63Cu", "quadrupole_coupling_size_MHz": 12.4, "highest_NQR_line_MHz": 6.19}, "Cu2": {"Vzz_1e21_V_per_m2": 0.39, "asymmetry": 0.22, "Vzz_axis": "at right angles to c", "isotope": "63Cu", "quadrupole_coupling_size_MHz": 2.09, "highest_NQR_line_MHz": 1.05}, "In": {"Vzz_1e21_V_per_m2": -6.61, "asymmetry": 0.0, "isotope": "115In", "quadrupole_coupling_size_MHz": 123, "highest_NQR_line_MHz": 20.6}, "Sn1": {"Vzz_1e21_V_per_m2": -17.8, "asymmetry": 0.0}, "Sn2": {"Vzz_1e21_V_per_m2": -19.7, "asymmetry": 0.0}, "Sn3": {"Vzz_1e21_V_per_m2": 5.17, "asymmetry": 0.99}}}, "structure": {"cell": {"a": 4.527, "c": 11.189}, "sites": [["La", "2g", 0, 0.5, 0.2589], ["Cu", "1a", 0, 0, 0], ["Cu", "2g", 0, 0.5, 0.6247], ["In", "1b", 0.5, 0.5, 0], ["Sn", "1c", 0.5, 0.5, 0.5], ["Sn", "1d", 0, 0, 0.5], ["Sn", "2g", 0, 0.5, 0.8499]], "relaxed_in": "r²SCAN", "starting_structure": "a calculated one from the Alexandria database"}, "ground_state": {"method": "r²SCAN", "program": "dft", "energy_above_hull_meV_per_atom": 35, "magnetic_order": "none"}, "notes_on_the_results": {"notes": ["At Cu2, a coarser mesh of k-points changes the gradient by 12%.", "By Löwdin's projections, Cu1's d orbitals hold 9.78 electrons, and dxy + dx²−y² − (dxz + dyz)/2 − dz² is +0.01, with z along the axis of Vzz; Cu2's d orbitals hold 9.74 electrons, and dxy + dx²−y² − (dxz + dyz)/2 − dz² is 0.00, with z along the axis of Vzz. These counts move charge from anions to cations, so they compare only between sites with like neighbours, and to about 0.03 electron. A positive imbalance makes Vzz more positive, but uneven p orbitals, which aren't counted, often outweigh it.", "At La, In, Sn1, Sn2 and Sn3, a coarser mesh of k-points may change the gradient by up to a quarter, or by 0.04 × 10²¹ V/m² where it is small.", "Where the asymmetry is near 1, Vzz's sign and axis say little."]}, "run_times": {"this_property": ["r²SCAN single point with electric field gradients (10 atoms, 1,620 k-points): 32 s on 16 vCPUs (AMD EPYC).", "r²SCAN single point with electric field gradients (10 atoms, 784 k-points): 67 s on 4 vCPUs (AMD EPYC).", "r²SCAN single point (10 atoms, 384 k-points): 50 s on 4 vCPUs (AMD EPYC).", "Together these used 16 vCPU-minutes."]}}